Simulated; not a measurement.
{"formula": "ZnGa2Al2", "space_group": "Ibam", "property": "orbital make-up of the electronic states", "method": {"name": "r²SCAN, with Löwdin's projections of the states", "program": "our DFT code", "known_error": "In our tests on 61 crystals, our DFT code and VASP agreed within 0.05 eV on a centre and 1 point on a share nine times in ten, but another choice of orbitals often changes a share by 10 to 60% of itself, and typically moves a centre by 0.1 eV, or by 0.3 for an early metal's d and 0.7 for a metal's p."}, "notes": ["Our DFT code projects the states on free atoms' orbitals, made orthogonal by Löwdin's method, and our own script averages over energy, so counts and shares are approximate.", "A shell's centre is the mean energy of the middle 80% of its filled states, over all its element's atoms, and its marks are the means around their 10% and 90% points. Its count includes its share of the bonds, so a formally empty shell has one too.", "In our tests against measurement (in arXiv:1505.05245 and arXiv:2007.11150), r²SCAN put the d states of Zn and Cd 1.6 to 3.2 eV too high.", "Energies are from the Fermi level, and states are counted down to −17 eV. A shell may have gaps between its marks, so its centre is a mean and needn't be a level. Weight in a distant band can pull a mark far out, and the centre too.", "Densities of states are of both spins, and are converged to about 5%, except beside narrow peaks and in dips. Those at the Fermi level are averaged over about 0.1 eV, so beside a steep edge they take in its tail.", "The rest of the states lies in shells that aren't named, such as most elements' outer s, or in no orbital, as between the atoms. Most metals' empty p shells aren't projected on, so their neighbours' counts and shares take in part of that weight."], "caution": "The crystal's structure or ground state is in some doubt; see the notes after the results.", "structure": {"cell": {"a": 8.462, "b": 8.736, "c": 4.798}, "sites": [["Zn", "4a", 0, 0, 0.25], ["Ga", "8j", 0.0789, 0.306, 0], ["Al", "8j", 0.2188, 0.5828, 0]], "relaxed_in": "r²SCAN", "starting_structure": "a calculated one from the Alexandria database"}, "values": {"filled_shells": {"Zn 3d": {"electrons_per_atom": 10.0, "centre_eV": -7.86, "lower_mark_eV": -8.4, "upper_mark_eV": -7.3}, "Ga 4s": {"electrons_per_atom": 1.2, "centre_eV": -6.04, "lower_mark_eV": -9.9, "upper_mark_eV": -1.4}, "Ga 4p": {"electrons_per_atom": 2.2, "centre_eV": -3.74, "lower_mark_eV": -8.4, "upper_mark_eV": -0.7}, "Al 3p": {"electrons_per_atom": 2.2, "centre_eV": -3.98, "lower_mark_eV": -8.8, "upper_mark_eV": -0.8}}, "states_at_the_fermi_level_per_eV_per_atom": 0.3, "mean_states_per_eV_per_atom_in_ranges_from_the_fermi_level": {"−1.5 to 0 eV": 0.36, "−0.3 to 0 eV": 0.3, "0 to 0.3 eV": 0.35, "0 to 1.5 eV": 0.34}, "shares_at_the_fermi_level_percent": {"Ga 4p": 37, "Al 3p": 31, "Ga 4s": 9, "Zn 3d": 1, "the rest": 23}, "states_at_the_fermi_level_per_eV_per_atom_of_its_element": {"Zn 3d": 0.009, "Ga 4s": 0.069, "Ga 4p": 0.28, "Al 3p": 0.23}}, "ground_state": {"method": "r²SCAN", "program": "our DFT code", "energy_above_hull_meV_per_atom": 90, "magnetic_order": "none"}, "notes_on_the_results": {"notes": ["Within 1.5 eV of the Fermi level the density of states, per eV and atom and averaged over about 0.1 eV, is highest (0.42) at −1.15 eV. Within 1.5 eV of the Fermi level it is lowest (0.25) at +0.55 eV.", "The remaining notes are on the crystal's structure and ground state.", "The crystal's relaxation moved far from the starting structure."]}, "run_times": {"this_property": ["Our DFT code, r²SCAN single point with density of states (10 atoms, 9×9×9 k-mesh, 16×16×16 k-mesh for the density of states): 31 s on 16 vCPUs (AMD EPYC)."]}}